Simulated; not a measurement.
{"formula": "RbHf2(PO4)3", "space_group": "R-3c", "property": "lattice thermal conductivity", "of": {"temperature_K": 300}, "method": {"name": "the phonons' Boltzmann equation with three-phonon, four-phonon and isotope scattering, and wave-like tunnelling between branches, on forces from r²SCAN", "program": "The DFT code, phono3py 4.13 and FourPhonon 1.3, with our own scripts for the force constants", "known_error": "In our test of r²SCAN near 300 K on 7 crystals with such strongly damped phonons, it was typically a factor of 1.4 from the measured value, and mostly too low."}, "notes": ["The crystal is taken as perfectly ordered, and any mixing of its elements on one kind of site, as in a solid solution, would usually lower the conductivity, and greatly if their masses differ widely.", "The conductivity is a mean over directions, for the perfect lattice as it is at 0 K, whether or not that survives to this temperature.", "The force constants were fitted to the forces in 40 randomly displaced supercells, with Born charges found by perturbation theory with r²SCAN.", "The strongest bonds set the cubic forces' share, which says little of a loosely held atom.", "The carriers' medians are weighted by the heat that each mode carries, and that of the free path needn't be the product of the other two. These medians follow whichever modes still carry the heat, so more scattering can raise them.", "Branches are counted from the lowest at each wavevector.", "The phonons' mesh has 225 wavevectors, and a listed mode's share of the heat is that of all its equivalent wavevectors together. The modes nearest Γ also stand for the longer waves that the mesh misses, so their shares, and those of the lowest frequencies, depend on the mesh. The four-phonon rates are sampled at random, so the lifetime and share of a mode that is scattered mostly that way can be far off.", "Tunnelling between branches is in the conductivity, and is left out of the shares of the heat and of the medians.", "Wavevectors q are in the reciprocal axes of the conventional cell.", "The values leave out spin–orbit coupling.", "The remaining notes are on the crystal's structure and ground state.", "The gap in r²SCAN is typically 20 to 30% too narrow, by our tests."], "caution": "Some of these results are doubtful; see the notes after them.", "structure": {"cell": {"a": 8.658, "c": 24.414}, "sites": [["Rb", "6b", 0, 0, 0], ["Hf", "12c", 0, 0, 0.1513], ["P", "18e", 0.2847, 0, 0.25], ["O", "36f", 0.0262, 0.2011, 0.9001], ["O", "36f", 0.0562, 0.2145, 0.2008]], "relaxed_in": "r²SCAN", "starting_structure": "a calculated one from the Materials Cloud three-dimensional crystals database, as copied in the data set Massive Atomic Diversity"}, "values": {"conductivity_W_per_m_K": 1.4, "conductivity_by_axis_W_per_m_K": {"a": 1.4, "b": 1.4, "c": 1.3}, "isotopically_pure_conductivity_W_per_m_K": 1.4, "conductivity_in_100_nm_grains_W_per_m_K": 1.2, "frequency_below_which_heat_is_carried_in_100_nm_grains_cm-1": {"50%": 67, "90%": 209}, "percent_of_heat_by_the_lowest_three_branches_in_100_nm_grains": 30, "lattice_thermal_diffusivity_mm2_per_s": 0.71, "isochoric_heat_capacity_MJ_per_m3_K": 1.9, "heat_carriers": {"median_free_path_nm": 5.4, "median_speed_km_per_s": 2.6, "median_lifetime_ps": 2.1, "percent_of_heat_capacity_that_carries_half_the_heat": 1.1}, "frequency_below_which_heat_is_carried_cm-1": {"50%": 62, "90%": 194}, "percent_of_heat_by_frequency_cm-1": {"0 to 50": 39, "50 to 100": 32, "100 to 150": 11, "150 to 200": 9, "200 to 250": 3, "250 to 300": 1, "300 to 350": 2, "over 350": 4}, "percent_of_heat_by_branch": {"1": 18, "2": 18, "3": 3, "4": 0, "5": 6, "6": 9, "7 to 108": 46}, "modes_that_carry_the_most_heat": [{"branch": 1, "at": "q = (1/5, 0, 0)", "equivalent_wavevectors": 6, "frequency_cm-1": 26, "speed_km_per_s": 2.8, "lifetime_ps": 22, "percent_of_heat": 8.6}, {"branch": 2, "at": "q = (1/5, 0, 0)", "equivalent_wavevectors": 6, "frequency_cm-1": 37, "speed_km_per_s": 3.9, "lifetime_ps": 8.2, "percent_of_heat": 6.2}, {"branch": 2, "at": "q = (1/5, 0, 1/3)", "equivalent_wavevectors": 6, "frequency_cm-1": 33, "speed_km_per_s": 3.7, "lifetime_ps": 8.7, "percent_of_heat": 4.9}, {"branch": 1, "at": "q = (0, 1/5, 1/3)", "equivalent_wavevectors": 6, "frequency_cm-1": 28, "speed_km_per_s": 2.5, "lifetime_ps": 16, "percent_of_heat": 4.1}, {"branch": 2, "at": "q = (0, 1/5, 1/3)", "equivalent_wavevectors": 6, "frequency_cm-1": 30, "speed_km_per_s": 3.4, "lifetime_ps": 7.8, "percent_of_heat": 3.7}, {"branch": 3, "at": "q = (0, 0, 1/3)", "equivalent_wavevectors": 2, "frequency_cm-1": 31, "speed_km_per_s": 6.7, "lifetime_ps": 6.7, "percent_of_heat": 2.2}, {"branch": 2, "at": "q = (0, 0, 1/3)", "equivalent_wavevectors": 2, "frequency_cm-1": 19, "speed_km_per_s": 4.0, "lifetime_ps": 16, "percent_of_heat": 1.9}, {"branch": 1, "at": "q = (0, 0, 1/3)", "equivalent_wavevectors": 2, "frequency_cm-1": 19, "speed_km_per_s": 4.0, "lifetime_ps": 16, "percent_of_heat": 1.9}], "heat_capacity_weighted_anharmonic_linewidth_percent_of_frequency": 4.1, "cubic_forces_at_classical_thermal_displacements_percent_of_harmonic": 13, "four_phonon_percent_of_heat_carrying_phonons_scattering": 30, "tunnelling_percent_of_conductivity": 33}, "ground_state": {"method": "r²SCAN", "program": "dft", "energy_above_hull_meV_per_atom": 0, "magnetic_order": "none"}, "notes_on_the_results": {"notes": ["The conductivity would be 34% higher without four-phonon scattering, and unchanged in the relaxation-time approximation.", "Our own correction for the longest sound waves, which phono3py's mesh samples poorly, gives 9% of the conductivity.", "The grains' walls are taken to scatter every phonon. The conductivity in grains includes 0.45 W/(m K) of tunnelling, which was calculated again with the walls' scattering added to the modes' widths.", "Tunnelling isn't calculated again for the mean values without four-phonon scattering and with one isotope of each element, but is held at 0.45 W/(m K).", "By the fitted force constants, the lowest optical mode at Γ is 45 cm⁻¹, moving the atoms mostly perpendicular to c, with 94% of its kinetic energy on Rb; and the lowest mode of the waves that double the cell, at q = (0, 1/2, 1), is 35 cm⁻¹, moving the atoms mostly perpendicular to c, with 86% of its kinetic energy on Rb and 11% on O. Under 40 cm⁻¹ the fit can be off by tens of cm⁻¹, and can hide a weak instability. A mode can be low because its atoms are heavy, so these shares needn't show which atom is held most loosely.", "At 300 K its phonons are strongly damped. Heat then also shifts their frequencies, which is left out, and can change the value by a third or more.", "A separate calculation of its harmonic spectrum, by frozen waves, found no imaginary mode at its own wavevectors."]}, "run_times": {"this_property": ["Drawing of randomly displaced supercells: 3 s on 4 vCPUs (Intel Xeon).", "r²SCAN single point, 44 runs: from 12 s (108 atoms, 2 k-points) to 48 s (180 atoms, 4 k-points) on 16 vCPUs, summing to 18 min.", "r²SCAN DFPT permittivity and Born charges with their ground state (36 atoms, 25 k-points, further k-points of its own for the field's response): 29 s on 16 vCPUs (AMD EPYC).", "phono3py and FourPhonon, phonon Boltzmann transport with three-phonon scattering and randomly sampled four-phonon processes, after a fit of force constants to given forces (36 atoms, 225 three-phonon q-points): 10 min on 16 vCPUs (AMD EPYC).", "Together these used 7.6 vCPU-hours."]}}